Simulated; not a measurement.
{"series": "Capture at the (+1/0) level of Ti_In in bixbyite In₂O₃, alone and with a neighbouring defect", "what_changes": "the neighbour", "about": "These values are gathered from the members' own records, and the series may have further members that aren't given here. A pair of members is compared in the methods that have both. The methods disagree on it if two put it in opposite orders, each by more than any stated margin, and it's otherwise too close to tell if one is within that margin. Signs are counted likewise. A percentage is null where the mean size is within the margin. Agreement between methods doesn't show that they're right.", "quantities": [{"quantity": "the level above the valence band, in eV", "methods_and_checks": ["DFT, in supercells of 120 to 224 sites, with the screened hybrid HSE06, r²SCAN with 1/ε∞ of exact exchange (DD-r²SCAN), the middle-range hybrid HISS and plain r²SCAN. Each has its own band edges and its own curves, along the line between the two charges' minima. A small v is a vacancy. HSE06's levels passed their lab check, missing 55 measured ones, mostly in Si, Ge and GaN, by 0.13 eV on average (10% of the gap), while HISS's and r²SCAN's failed it. HSE06's differences within a host missed by 0.14 eV, nearly their own mean size, its only three in oxides were about 0.4 eV too shallow, and no gate oxide or silicon nitride was checked."], "members": [{"member": "Ti_In–v_In", "note": "It lies on site 1 of In's 2 kinds (6 O at a mean 2.18 Å in the crystal) and site 2 of In's 2 kinds (6 O at a mean 2.19 Å in the crystal). 0 is never the stable charge. Its own record has further notes.", "HSE06": 1.86, "DD-r²SCAN": 2.32, "HISS": 2.35, "r²SCAN": 1.02}, {"member": "N_O–Ti_In", "note": "It lies on site 2 of In's 2 kinds (6 O at a mean 2.19 Å in the crystal). +1 is never the stable charge.", "HSE06": 1.58, "DD-r²SCAN": 2.16, "HISS": 2.17}, {"member": "Mg_In–Ti_In", "note": "It lies on site 1 of In's 2 kinds (6 O at a mean 2.18 Å in the crystal) and site 2 of In's 2 kinds (6 O at a mean 2.19 Å in the crystal). Its own record has further notes. It's outside the gap in r²SCAN. The search for starts, in HSE06 or r²SCAN, met a state well under its own lowest Mg_In–Ti_In(+1), at this charge or another, in which the host had rearranged further or another defect had formed. That state wasn't taken as a start.", "HSE06": 0.49, "DD-r²SCAN": 0.98, "HISS": 0.92, "r²SCAN": -0.12}, {"member": "Ti_In–Zn_In", "note": "It lies on site 2 of In's 2 kinds (6 O at a mean 2.19 Å in the crystal) and site 2 of In's 2 kinds (6 O at a mean 2.19 Å in the crystal). Its own record has further notes. The search for starts, in HSE06 or r²SCAN, met a state well under its own lowest Ti_In–Zn_In(+1), at this charge or another, in which the host had rearranged further or another defect had formed. That state wasn't taken as a start.", "HSE06": 0.63, "DD-r²SCAN": 1.18, "HISS": 1.14}]}, {"quantity": "the mean of the two charges' relaxation energies, in eV", "methods_and_checks": ["DFT, in supercells of 120 to 224 sites, with the screened hybrid HSE06, r²SCAN with 1/ε∞ of exact exchange (DD-r²SCAN), the middle-range hybrid HISS and plain r²SCAN. Each has its own band edges and its own curves, along the line between the two charges' minima. A small v is a vacancy. These missed their lab check: 20 in HSE06, mostly in GaN, were too large by 0.17 eV on average (53% of their mean), as an offset and not a factor, though changes within a host were good to 28%."], "members": [{"member": "Ti_In–v_In", "note": "It lies on site 1 of In's 2 kinds (6 O at a mean 2.18 Å in the crystal) and site 2 of In's 2 kinds (6 O at a mean 2.19 Å in the crystal). 0 is never the stable charge. Its own record has further notes.", "HSE06": 1.44, "DD-r²SCAN": 1.52, "HISS": 1.6, "r²SCAN": 1.11}, {"member": "N_O–Ti_In", "note": "It lies on site 2 of In's 2 kinds (6 O at a mean 2.19 Å in the crystal). +1 is never the stable charge.", "HSE06": 1.06, "DD-r²SCAN": 1.15, "HISS": 1.26, "r²SCAN": 0.88}, {"member": "Mg_In–Ti_In", "note": "It lies on site 1 of In's 2 kinds (6 O at a mean 2.18 Å in the crystal) and site 2 of In's 2 kinds (6 O at a mean 2.19 Å in the crystal). Its own record has further notes. HSE06's, DD-r²SCAN's, HISS's and r²SCAN's rest on an extended curve.", "HSE06": 1.23, "DD-r²SCAN": 1.3, "HISS": 1.44}, {"member": "Ti_In–Zn_In", "note": "It lies on site 2 of In's 2 kinds (6 O at a mean 2.19 Å in the crystal) and site 2 of In's 2 kinds (6 O at a mean 2.19 Å in the crystal). Its own record has further notes.", "HSE06": 0.94, "DD-r²SCAN": 1.1, "HISS": 1.24}]}, {"quantity": "the classical barrier to capturing an electron, in eV, where the level is in the gap and the curves give one under 2.5", "methods_and_checks": ["DFT, in supercells of 120 to 224 sites, with the screened hybrid HSE06, r²SCAN with 1/ε∞ of exact exchange (DD-r²SCAN), the middle-range hybrid HISS and plain r²SCAN. Each has its own band edges and its own curves, along the line between the two charges' minima. A small v is a vacancy. These missed their lab check: half of 16 in HSE06 were 0.12 to 2.3 eV where the measured activation energy is under 0.09, so a high one doesn't show that the real capture is slow."], "members": [{"member": "Ti_In–v_In", "note": "It lies on site 1 of In's 2 kinds (6 O at a mean 2.18 Å in the crystal) and site 2 of In's 2 kinds (6 O at a mean 2.19 Å in the crystal). 0 is never the stable charge. Its own record has further notes.", "HSE06": 0.09, "DD-r²SCAN": 0.02, "HISS": 0.03, "r²SCAN": 0.08}, {"member": "N_O–Ti_In", "note": "It lies on site 2 of In's 2 kinds (6 O at a mean 2.19 Å in the crystal). +1 is never the stable charge.", "HSE06": 0.0, "DD-r²SCAN": 0.01, "HISS": 0.0, "r²SCAN": 0.01}, {"member": "Mg_In–Ti_In", "note": "It lies on site 1 of In's 2 kinds (6 O at a mean 2.18 Å in the crystal) and site 2 of In's 2 kinds (6 O at a mean 2.19 Å in the crystal). Its own record has further notes.", "HSE06": 0.04}, {"member": "Ti_In–Zn_In", "note": "It lies on site 2 of In's 2 kinds (6 O at a mean 2.19 Å in the crystal) and site 2 of In's 2 kinds (6 O at a mean 2.19 Å in the crystal). Its own record has further notes."}]}, {"quantity": "the classical barrier to capturing a hole, in eV, where the level is in the gap and the curves give one under 2.5", "methods_and_checks": ["DFT, in supercells of 120 to 224 sites, with the screened hybrid HSE06, r²SCAN with 1/ε∞ of exact exchange (DD-r²SCAN), the middle-range hybrid HISS and plain r²SCAN. Each has its own band edges and its own curves, along the line between the two charges' minima. A small v is a vacancy. These missed their lab check: half of 16 in HSE06 were 0.12 to 2.3 eV where the measured activation energy is under 0.09, so a high one doesn't show that the real capture is slow."], "members": [{"member": "Ti_In–v_In", "note": "It lies on site 1 of In's 2 kinds (6 O at a mean 2.18 Å in the crystal) and site 2 of In's 2 kinds (6 O at a mean 2.19 Å in the crystal). 0 is never the stable charge. Its own record has further notes. HSE06's and DD-r²SCAN's rest on an extended curve.", "HSE06": 0.04, "r²SCAN": 0.0}, {"member": "N_O–Ti_In", "note": "It lies on site 2 of In's 2 kinds (6 O at a mean 2.19 Å in the crystal). +1 is never the stable charge. DD-r²SCAN's, HISS's and r²SCAN's rest on an extended curve.", "r²SCAN": 0.0}, {"member": "Mg_In–Ti_In", "note": "It lies on site 1 of In's 2 kinds (6 O at a mean 2.18 Å in the crystal) and site 2 of In's 2 kinds (6 O at a mean 2.19 Å in the crystal). Its own record has further notes. HSE06's, DD-r²SCAN's and HISS's rest on an extended curve.", "HSE06": 0.08, "DD-r²SCAN": 0.01, "HISS": 0.04}, {"member": "Ti_In–Zn_In", "note": "It lies on site 2 of In's 2 kinds (6 O at a mean 2.19 Å in the crystal) and site 2 of In's 2 kinds (6 O at a mean 2.19 Å in the crystal). Its own record has further notes. HSE06's, DD-r²SCAN's and HISS's rest on an extended curve.", "HSE06": 0.01, "DD-r²SCAN": 0.01, "HISS": 0.0}]}]}